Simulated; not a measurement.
{"formula": "RbCdPdF6", "space_group": "Imma", "property": "effective masses", "method": {"name": "r²SCAN without spin–orbit coupling or phonons, as the bare bands' conductivity masses, averaged over each edge's carriers at 300 K", "program": "The DFT code and BoltzTraP2 26.3.1", "known_error": "We have no test on magnets or on bands as narrow as its holes', whose masses depend strongly on the functional, and whose real carriers often hop as small polarons."}, "notes": ["A carrier's mass is the harmonic mean over directions.", "The distance to the next band is the least at one k-point, among the states within 0.1 eV of the edge.", "The moments are held in their order, which a real crystal may have lost at 300 K. Another order, even of nearly the same energy, can halve or double a heavy mass.", "Values are capped at 50 mₑ. A heavier mass is only rough, and the interpolation's noise can make it far too light.", "The remaining notes are on the crystal's structure and ground state.", "r²SCAN can choose the wrong magnetic order, or give one to a crystal that really has none."], "caution": "Some of these results are doubtful; see the notes after them.", "structure": {"cell": {"a": 7.278, "b": 7.762, "c": 10.21}, "sites": [["Rb", "4e", 0, 0.25, 0.6518], ["Cd", "4c", 0.25, 0.25, 0.25], ["Pd", "4a", 0, 0, 0], ["F", "4e", 0, 0.25, 0.0879], ["F", "4e", 0, 0.25, 0.3636], ["F", "16j", 0.1896, 0.0269, 0.8661]], "relaxed_in": "r²SCAN", "starting_structure": "a calculated one from the Alexandria database"}, "values": {"electron_mass_mₑ": 2.4, "electron_masses_by_direction_mₑ": {"along c": 1.2, "along a": 2.4, "along b": "over 50"}, "electron_density_of_states_mass_mₑ": 4.0, "effective_density_of_conduction_states_at_300_K_per_cm3": 2e+20, "distance_to_the_next_conduction_band_of_its_spin_eV": 0.07, "hole_mass_mₑ": 4.0, "hole_masses_by_direction_mₑ": {"along b": 1.9, "along c": 6.1, "along a": 13}, "hole_density_of_states_mass_mₑ": 4.3, "effective_density_of_valence_states_at_300_K_per_cm3": 2.2e+20, "distance_to_the_next_valence_band_of_its_spin_eV": 0.0}, "ground_state": {"method": "r²SCAN", "program": "dft", "energy_above_hull_meV_per_atom": 48, "magnetic_order": "antiferromagnetic"}, "notes_on_the_results": {"notes": ["Electrons: 1.21 mₑ along c, 2.38 along a and over 400 along b, with a harmonic mean of 2.40. Their density-of-states mass, with all bands and valleys, is 4.04 mₑ. At the edge's own wavevector, the next band of its spin lies 0.29 eV higher. Among the states within 0.1 eV of the edge, that vertical distance falls to about 0.07 eV.", "The gap of these bands, 1.37 eV, is well under HSE06's, 3.10, so their edges may be other states than the real ones, or have other shapes.", "The magnetic cell is twice as large as the crystal's primitive cell. That folds the bands, so the next band can be the same one, brought from another wavevector.", "The remaining notes are on the crystal's structure and ground state.", "Without a U, the gap in r²SCAN of a compound with moments on an open d shell can be several times too narrow."]}, "run_times": {"this_property": ["r²SCAN single point with band energies, 5 runs (36 atoms, 72 k-points, spin-polarised): from 40 s (bands at 26 k-points) to 2.7 min (bands at 153 k-points) on 16 vCPUs, summing to 8.5 min.", "BoltzTraP2, band interpolation and Boltzmann transport (36 atoms, 12 bands, 397 irreducible k-points): 4 s on 4 vCPUs (AMD EPYC).", "Together these used 2.3 vCPU-hours."]}}